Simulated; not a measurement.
{"molecule": "ScCl2(NEtMe)", "what": "How dichloro(ethylmethylamido)scandium ionises, takes up an electron and breaks into ions, in the gas", "formula": "C3H8Cl2NSc", "ligands": {"NEtMe": "ethylmethylamido"}, "about": "Each species is calculated as one molecule in vacuum, in its lowest form found. Molecules are chosen to fill series, and some have never been made.", "series": ["The ions of MCl2(NEtMe), in the gas", "The ions of ScCl2X, in the gas", "Ions by the loss of Cl from MCl2(NEtMe), in the gas", "Ions by the loss of Cl from ScCl2X, in the gas", "Ions by the loss of NEtMe from MCl2(NEtMe), in the gas", "Ions by the loss of X from ScCl2X, in the gas"], "method": {"program": "PySCF 2.15.1, with density fitting. Our own code converges most of its orbitals, by direct minimisation, moves the atoms, and does some of its sums in a faster order.", "structures": "Relaxed in ωB97X-D3(BJ) and def2-TZVP (def2-SVP on C and H past 12 atoms), with core potentials beyond Kr, and with diffuse s and p functions for an anion. Differences of its forces gave the harmonic vibrations. Hirshfeld's charges and spins rest on spherical, spin-restricted Hartree–Fock atoms in their ground configurations, with fractional fillings.", "search": "A neutral's shapes, conformers and spins were searched with the learned potential OrbMol-v2, and then with DFT. Each ion was relaxed in its likely spins, first in def2-SVP, from the neutral's structure, from forms that the potential proposed and, with up to 8 atoms, from stretched and bent ones. It's the lowest form that any start reached, even if its bonds changed. Other isomers weren't searched for, and may lie lower. For ScCl2(NEtMe)⁺ and ScCl(NEtMe), a low form with other bonds that the search had passed over was then tried in ωB97M-V. Whatever its spin, such a further form is given only if, with the shared terms, it's over 0.05 eV below the first in ωB97M-V, and below it in another functional too.", "energies": "Differences of single points on those structures, with all electrons and scalar relativity (X2C), in x2c-TZVPPall with diffuse s, p and d functions (on H, x2c-TZVPall with a diffuse s). Each electronic state is the lowest found in ωB97X-D3(BJ), and the other methods start from it. Open shells are unrestricted, and so is a singlet where that was found to lower it. The main method is ωB97M-V, whose VV10 term is added after convergence, and B2GP-PLYP is a double hybrid. Each species has the spin that is lowest in ωB97M-V, unless all three other functionals put another lower. PBE0, and r²SCAN more so, tend to spread a hole or an extra electron too widely, which makes such ions too stable. An anion counts only if it holds its electron, in ωB97M-V and at its own structure, since the energy of one that doesn't depends on the basis.", "CCSD(T)": "On BHandHLYP's determinant of the same state, in x2c-QZVPPall with diffuse s to f functions (on H, x2c-TZVPPall with diffuse s and p). The empty orbitals are cut to the natural ones with fillings over about 10⁻⁴, and MP2 adds the rest. The valence is correlated, with the outer core of groups 1 to 12 and the filled d shell of groups 13 and 14. It isn't extrapolated to a complete basis.", "shared_terms": "Every method's value includes the same spin–orbit shift, from two-component X2C with Boettger's screening, in a split-valence basis, with 30% exact and 70% non-collinear Slater exchange, whose spin part is scaled where a transition metal's spin would otherwise change. In tests that scaling itself lowered a state by up to 0.14 eV (2% of an ionisation energy), and which states had it isn't recorded. The shift can also miss much of a degenerate level's lowering, which matters most in small radicals of heavy metals. Adiabatic values and thresholds are for 0 K, with the same unscaled zero-point energies. Vertical ones have none. An affinity is positive where the anion lies below the neutral.", "neutrals_whose_search_was_refined_in_PBE0-D3(BJ)_in_dft": ["ScCl2(NEtMe)", "ScCl2", "NEtMe"]}, "checks_against_measurements": ["On 24 measured vertical ionisation energies of transition metals' compounds (d⁰ and d¹⁰ halides and oxides, metallocenes and two carbonyls), ωB97M-V is off by a mean of 0.22 eV (2.3%), which passes the limit of 5% that was set beforehand, as do its trends. It had no case like this one, so this counts as unchecked.", "On 23 measured adiabatic ionisation energies of transition metals' compounds (small oxides, carbonyls, Cp compounds and three monofluorides), ωB97M-V is off by a mean of 0.22 eV (2.9%), which passes the limit of 5% that was set beforehand, as do its trends. It had no case like this one, so this counts as unchecked.", "On 36 measured adiabatic electron affinities of transition metals' compounds (mostly oxides and carbonyls, with only two halides), ωB97M-V is off by a mean of 0.20 eV (9.8%), which passes the limit of 12% that was set beforehand, as do its trends. It had no case like this one, so this counts as unchecked.", "On 14 measured vertical detachment energies (two thirds of them of metal halides' closed-shell anions), ωB97M-V is off by a mean of 0.13 eV (2.7%), but that is too few to judge. It gave no value for 1 more. Its mean signed error is -2.0%, and its largest is 0.22 eV. Its differences between related molecules are 17% off, and 5 of the 5 that are clearly not zero have the right sign. The other methods' mean errors are PBE0-D3(BJ) 11.1% on 14, r²SCAN-D4 15.0% on 14, B2GP-PLYP-D3(BJ) 5.4% on 14, CCSD(T) 1.2% on 14.", "On 16 measured thresholds of dissociative ionisation (of halomethanes, three hydrides and three carbonyls), ωB97M-V is off by a mean of 0.25 eV (2.1%), which passes the limit of 3% that was set beforehand, as do its trends. It had no case like this one, so this counts as unchecked.", "Vertical affinities and the other thresholds have no check of their own."], "check_of_the_search": "120 of these molecules, of up to 25 atoms, were drawn at random and calculated again from other starts, with twice the search. Of 63 main-group ones, 59 kept their ionisation energies and adiabatic affinity within 0.05 eV (about 0.5% of an ionisation energy), and in 1 a value changed by over 0.2 eV or only one search found the ion. Of 57 with a transition metal, 54 kept their ionisation energies and adiabatic affinity within 0.05 eV (about 0.5% of an ionisation energy), and in none a value changed by over 0.2 eV or only one search found the ion.", "check_in_a_second_code": "Psi4 1.11 repeated ωB97M-V's single points for 56 small molecules drawn at random, from its own first guess and with no search for the electronic state. Of 99 adiabatic ionisation energies and affinities, 88 agree within 0.02 eV (about 0.2% of an ionisation energy, or 1% of an affinity), and 9 differ by over 0.1 eV. In 8 of those Psi4's total energies are the higher, as they would be if it stopped in a higher state. The median difference is 0.3 meV. ", "doubts": ["Some of these results are doubtful; see the notes after them."], "ionisation": {"vertical_ionisation_energy": {"eV": {"ωB97M-V": 8.77, "PBE0-D3(BJ)": 8.63, "r²SCAN-D4": 8.56, "B2GP-PLYP-D3(BJ)": 8.81, "CCSD(T)": 8.89}, "agreement": "They agree on its sign, and span 0.33 eV (4% of ωB97M-V's).", "of_which_eV": {"spin–orbit": 0.0}}, "adiabatic_ionisation_energy": {"the_ion_is": "rearranged", "eV": {"ωB97M-V": 7.94, "PBE0-D3(BJ)": 7.81, "r²SCAN-D4": 7.73, "B2GP-PLYP-D3(BJ)": 7.94, "CCSD(T)": 8.0}, "agreement": "They agree on its sign, and span 0.27 eV (3% of ωB97M-V's).", "of_which_eV": {"zero-point": -0.05, "spin–orbit": 0.0}}, "the_ion's_relaxation_from_the_neutral's_structure_in_ωB97M-V_eV": -0.78, "the_orbital_that_is_emptied_in_ωB97M-V": {"percent_on": {"N 2p": 65, "H 1s": 13, "Sc 3d": 10, "C 2p": 7, "beyond the free atoms' filled and partly filled shells": 4}, "rms_radius_Å": 1.6, "without_that_electron_it_is_a": "doublet"}, "notes": ["ScCl2(NEtMe)⁺ has 1 new Sc–C contact at a bonding distance (2.58 Å).", "A spectrum is unlikely to show the adiabatic value, since that form is so unlike the neutral, and a barrier may lie between them.", "In the search's def2-SVP, the lowest form with the neutral's bonds is a doublet 0.3 eV higher, which may not be a minimum."]}, "attachment": {"vertical_electron_affinity": {"eV": {"ωB97M-V": 0.84, "PBE0-D3(BJ)": 0.89, "r²SCAN-D4": 0.91, "B2GP-PLYP-D3(BJ)": 0.79, "CCSD(T)": 0.81}, "agreement": "They agree on its sign, and span 0.12 eV (14% of ωB97M-V's).", "of_which_eV": {"spin–orbit": 0.0}}, "adiabatic_electron_affinity": {"eV": {"ωB97M-V": 1.16, "PBE0-D3(BJ)": 1.13, "r²SCAN-D4": 1.16, "B2GP-PLYP-D3(BJ)": 1.02, "CCSD(T)": 1.03}, "agreement": "They agree on its sign, and span 0.14 eV (12% of ωB97M-V's).", "of_which_eV": {"zero-point": 0.06, "spin–orbit": 0.0}}, "anion's_vertical_detachment_energy": {"eV": {"ωB97M-V": 1.36, "PBE0-D3(BJ)": 1.35, "r²SCAN-D4": 1.33, "B2GP-PLYP-D3(BJ)": 1.23, "CCSD(T)": 1.24}, "agreement": "They agree on its sign, and span 0.13 eV (10% of ωB97M-V's).", "of_which_eV": {"spin–orbit": 0.0}}, "the_ion's_relaxation_from_the_neutral's_structure_in_ωB97M-V_eV": -0.26, "the_extra_electron's_orbital_in_the_relaxed_anion_in_ωB97M-V": {"percent_on": {"Sc 3d": 59, "Sc 4s": 27, "beyond the free atoms' filled and partly filled shells": 14}, "rms_radius_Å": 1.7, "without_that_electron_it_is_a": "singlet"}}, "breaking": {"a_threshold_is": "The least energy that an electron has to bring, for two parts at rest in their lowest forms. An ion can appear later than that, since no barrier or rate of breaking is calculated, and attachment happens only at the molecule's resonances, which aren't calculated either. A negative threshold means that the step gives out energy. To break a bond into neutrals or an ion pair, an electron usually has to excite the molecule first, which can take several eV more than the energy given. Only the breaks that are listed were calculated, and another, such as one within a ligand or the loss of H2 or HX, may need less.", "breaks": [{"parts": [{"species": "ScCl(NEtMe)", "name": "chloro(ethylmethylamido)scandium", "spins": {"ScCl(NEtMe)": "doublet", "ScCl(NEtMe)⁺": "singlet", "ScCl(NEtMe)⁻": "singlet"}, "in_ωB97M-V_eV": {"adiabatic ionisation energy": 5.76, "adiabatic electron affinity, to ScCl(NEtMe)⁻ (rearranged)": 0.86}, "notes": ["ScCl(NEtMe) has 1 further Sc–C contact at a bonding distance (2.55 Å).", "ScCl(NEtMe)⁻ has 1 stretched or broken Sc–C bond (4.12 Å).", "In the search's def2-SVP, the lowest form with the neutral's bonds is a singlet 0.1 eV higher, which may not be a minimum."]}, {"species": "Cl", "name": "chlorine atom", "spins": {"Cl": "doublet", "Cl⁺": "triplet", "Cl⁻": "singlet"}, "in_ωB97M-V_eV": {"adiabatic ionisation energy": 12.99, "adiabatic electron affinity": 3.59}}], "thresholds": [{"bond dissociation energy at 0 K": "ScCl2(NEtMe) → ScCl(NEtMe) + Cl", "eV": {"ωB97M-V": 5.32, "PBE0-D3(BJ)": 5.26, "r²SCAN-D4": 5.32, "B2GP-PLYP-D3(BJ)": 5.41, "CCSD(T)": 5.42}, "agreement": "They agree on its sign, and span 0.16 eV (3% of ωB97M-V's).", "of_which_eV": {"zero-point": -0.06, "spin–orbit": -0.04}}, {"dissociative ionisation": "e⁻ + ScCl2(NEtMe) → ScCl(NEtMe)⁺ + Cl + 2 e⁻", "eV": {"ωB97M-V": 11.08, "PBE0-D3(BJ)": 11.0, "r²SCAN-D4": 11.02, "B2GP-PLYP-D3(BJ)": 11.07, "CCSD(T)": 11.12}, "agreement": "They agree on its sign, and span 0.12 eV (1% of ωB97M-V's).", "of_which_eV": {"zero-point": -0.03, "spin–orbit": -0.04}, "dissociation_energy_of_ScCl2(NEtMe)⁺_into_these_in_ωB97M-V_eV": 3.14}, {"dissociative ionisation": "e⁻ + ScCl2(NEtMe) → ScCl(NEtMe) + Cl⁺ + 2 e⁻", "eV": {"ωB97M-V": 18.3, "PBE0-D3(BJ)": 18.24, "r²SCAN-D4": 18.35, "B2GP-PLYP-D3(BJ)": 18.3, "CCSD(T)": 18.32}, "agreement": "They agree on its sign, and span 0.11 eV (1% of ωB97M-V's).", "of_which_eV": {"zero-point": -0.06, "spin–orbit": -0.01}, "dissociation_energy_of_ScCl2(NEtMe)⁺_into_these_in_ωB97M-V_eV": 10.37}, {"dissociative attachment": "e⁻ + ScCl2(NEtMe) → ScCl(NEtMe)⁻ (rearranged) + Cl", "eV": {"ωB97M-V": 4.46, "PBE0-D3(BJ)": 4.54, "r²SCAN-D4": 4.53, "B2GP-PLYP-D3(BJ)": 4.52, "CCSD(T)": 4.39}, "agreement": "They agree on its sign, and span 0.15 eV (3% of ωB97M-V's).", "of_which_eV": {"zero-point": -0.09, "spin–orbit": -0.04}, "dissociation_energy_of_ScCl2(NEtMe)⁻_into_these_in_ωB97M-V_eV": 5.61}, {"dissociative attachment": "e⁻ + ScCl2(NEtMe) → ScCl(NEtMe) + Cl⁻", "eV": {"ωB97M-V": 1.73, "PBE0-D3(BJ)": 1.74, "r²SCAN-D4": 1.75, "B2GP-PLYP-D3(BJ)": 1.9, "CCSD(T)": 1.9}, "agreement": "They agree on its sign, and span 0.17 eV (10% of ωB97M-V's).", "of_which_eV": {"zero-point": -0.06, "spin–orbit": 0.0}, "dissociation_energy_of_ScCl2(NEtMe)⁻_into_these_in_ωB97M-V_eV": 2.89}, {"ion pair": "e⁻ + ScCl2(NEtMe) → ScCl(NEtMe)⁺ + Cl⁻ + e⁻", "eV": {"ωB97M-V": 7.49, "PBE0-D3(BJ)": 7.48, "r²SCAN-D4": 7.45, "B2GP-PLYP-D3(BJ)": 7.57, "CCSD(T)": 7.59}, "agreement": "They agree on its sign, and span 0.14 eV (2% of ωB97M-V's).", "of_which_eV": {"zero-point": -0.03, "spin–orbit": 0.0}}]}, {"parts": [{"species": "ScCl2", "name": "scandium dichloride", "spins": {"ScCl2": "doublet", "ScCl2⁺": "singlet", "ScCl2⁻": "singlet"}, "in_ωB97M-V_eV": {"adiabatic ionisation energy": 7.17, "adiabatic electron affinity": 1.57}}, {"species": "NEtMe", "name": "ethylmethylaminyl radical", "spins": {"NEtMe": "doublet", "NEtMe⁺": "singlet", "NEtMe⁻": "singlet"}, "in_ωB97M-V_eV": {"adiabatic ionisation energy, to NEtMe⁺ (rearranged)": 5.19, "adiabatic electron affinity": 0.57}, "notes": ["NEtMe⁺ has 1 stretched or broken C–H bond (1.97 Å) and 1 new N–H contact at a bonding distance (1.02 Å).", "In the search's def2-SVP, the lowest form with the neutral's bonds is a triplet 3.6 eV higher, which may not be a minimum."]}], "thresholds": [{"bond dissociation energy at 0 K": "ScCl2(NEtMe) → ScCl2 + NEtMe", "eV": {"ωB97M-V": 3.78, "PBE0-D3(BJ)": 3.84, "r²SCAN-D4": 3.78, "B2GP-PLYP-D3(BJ)": 4.09, "CCSD(T)": 4.3}, "agreement": "They agree on its sign, and span 0.52 eV (14% of ωB97M-V's).", "of_which_eV": {"zero-point": -0.13, "spin–orbit": 0.0}}, {"dissociative ionisation": "e⁻ + ScCl2(NEtMe) → ScCl2⁺ + NEtMe + 2 e⁻", "eV": {"ωB97M-V": 10.95, "PBE0-D3(BJ)": 10.86, "r²SCAN-D4": 10.72, "B2GP-PLYP-D3(BJ)": 11.1, "CCSD(T)": 11.22}, "agreement": "They agree on its sign, and span 0.50 eV (5% of ωB97M-V's).", "of_which_eV": {"zero-point": -0.11, "spin–orbit": 0.0}, "dissociation_energy_of_ScCl2(NEtMe)⁺_into_these_in_ωB97M-V_eV": 3.01}, {"dissociative ionisation": "e⁻ + ScCl2(NEtMe) → ScCl2 + NEtMe⁺ (rearranged) + 2 e⁻", "eV": {"ωB97M-V": 8.97, "PBE0-D3(BJ)": 9.12, "r²SCAN-D4": 9.15, "B2GP-PLYP-D3(BJ)": 9.26, "CCSD(T)": 9.52}, "agreement": "They agree on its sign, and span 0.55 eV (6% of ωB97M-V's).", "of_which_eV": {"zero-point": 0.0, "spin–orbit": 0.0}, "dissociation_energy_of_ScCl2(NEtMe)⁺_into_these_in_ωB97M-V_eV": 1.03}, {"dissociative attachment": "e⁻ + ScCl2(NEtMe) → ScCl2⁻ + NEtMe", "eV": {"ωB97M-V": 2.21, "PBE0-D3(BJ)": 2.34, "r²SCAN-D4": 2.34, "B2GP-PLYP-D3(BJ)": 2.46, "CCSD(T)": 2.54}, "agreement": "They agree on its sign, and span 0.33 eV (15% of ωB97M-V's).", "of_which_eV": {"zero-point": -0.14, "spin–orbit": 0.0}, "dissociation_energy_of_ScCl2(NEtMe)⁻_into_these_in_ωB97M-V_eV": 3.37}, {"dissociative attachment": "e⁻ + ScCl2(NEtMe) → ScCl2 + NEtMe⁻", "eV": {"ωB97M-V": 3.21, "PBE0-D3(BJ)": 3.35, "r²SCAN-D4": 3.28, "B2GP-PLYP-D3(BJ)": 3.52, "CCSD(T)": 3.67}, "agreement": "They agree on its sign, and span 0.46 eV (14% of ωB97M-V's).", "of_which_eV": {"zero-point": -0.21, "spin–orbit": 0.0}, "dissociation_energy_of_ScCl2(NEtMe)⁻_into_these_in_ωB97M-V_eV": 4.37}, {"ion pair": "e⁻ + ScCl2(NEtMe) → ScCl2⁻ + NEtMe⁺ (rearranged) + e⁻", "eV": {"ωB97M-V": 7.4, "PBE0-D3(BJ)": 7.62, "r²SCAN-D4": 7.71, "B2GP-PLYP-D3(BJ)": 7.63, "CCSD(T)": 7.76}, "agreement": "They agree on its sign, and span 0.36 eV (5% of ωB97M-V's).", "of_which_eV": {"zero-point": -0.01, "spin–orbit": 0.0}}]}], "notes": ["In ωB97M-V the lowest dissociative ionisation here is e⁻ + ScCl2(NEtMe) → ScCl2 + NEtMe⁺ (rearranged) + 2 e⁻, at 8.97 eV. It's the lowest in the other methods too.", "Of the thresholds given, the lowest whose ion keeps its own bonds is e⁻ + ScCl2(NEtMe) → ScCl2⁺ + NEtMe + 2 e⁻, at 10.95 eV.", "In ωB97M-V the lowest dissociative attachment here is e⁻ + ScCl2(NEtMe) → ScCl(NEtMe) + Cl⁻, at 1.73 eV. It's the lowest in the other methods too."]}, "structures": [{"species": "ScCl2(NEtMe)", "spin": "singlet", "in_ωB97X-D3(BJ)": {"parts": [{"part": "Sc", "count": 1, "Hirshfeld_charge_e": 0.67}, {"part": "Cl", "count": 2, "distances_Å": {"Sc–Cl": 2.314}, "Hirshfeld_charge_e": -0.28}, {"part": "NEtMe", "count": 1, "distances_Å": {"Sc–N": 1.929}, "Hirshfeld_charge_e": -0.11}], "angles_degrees": {"Cl–Sc–Cl": [126], "Cl–Sc–N": [117]}, "zero_point_energy_eV": 3.083, "atoms_Å": "Sc 0.000 0.000 0.000; Cl -0.171 -2.021 1.114; Cl -1.359 1.849 0.291; C 3.755 -0.762 -1.127; C 2.315 -0.946 -1.607; N 1.431 0.173 -1.282; C 1.706 1.397 -2.023; H 4.238 0.105 -1.603; H 4.357 -1.653 -1.368; H 3.783 -0.615 -0.036; H 2.303 -1.115 -2.701; H 1.900 -1.859 -1.148; H 1.666 1.220 -3.114; H 2.699 1.817 -1.785; H 0.955 2.166 -1.779"}}, {"species": "ScCl2(NEtMe)⁺", "spin": "doublet", "⟨S²⟩_in_ωB97M-V": 0.75, "starts_relaxed": {"by the learned potential": 26, "by DFT": 2}, "in_ωB97X-D3(BJ)": {"parts": [{"part": "Sc", "count": 1, "Hirshfeld_charge_e": 0.69, "Hirshfeld_spin": 0.03}, {"part": "Cl", "count": 2, "distances_Å": {"Sc–Cl": 2.234}, "Hirshfeld_charge_e": -0.17, "Hirshfeld_spin": 0.01}, {"part": "NEtMe", "count": 1, "distances_Å": {"Sc–N": 2.175}, "Hirshfeld_charge_e": 0.65, "Hirshfeld_spin": 0.95}], "angles_degrees": {"Cl–Sc–Cl": [128], "Cl–Sc–N": [112]}, "zero_point_energy_eV": 3.035, "atoms_Å": "Sc 0.000 0.000 0.000; Cl -1.825 -0.649 1.114; Cl 2.140 -0.220 0.600; C -0.396 2.196 -1.297; C -0.457 1.299 -2.537; N -0.272 -0.084 -2.156; C -0.334 -1.077 -3.188; H 0.602 2.174 -0.807; H -1.221 1.984 -0.581; H -0.538 3.254 -1.556; H -1.426 1.405 -3.061; H 0.325 1.577 -3.269; H 0.333 -0.803 -4.026; H -0.066 -2.067 -2.797; H -1.364 -1.112 -3.593"}}, {"species": "ScCl2(NEtMe)⁻", "spin": "doublet", "⟨S²⟩_in_ωB97M-V": 0.75, "starts_relaxed": {"by the learned potential": 26, "by DFT": 3}, "in_ωB97X-D3(BJ)": {"parts": [{"part": "Sc", "count": 1, "Hirshfeld_charge_e": 0.21, "Hirshfeld_spin": 0.92}, {"part": "Cl", "count": 2, "distances_Å": {"Sc–Cl": 2.417}, "Hirshfeld_charge_e": -0.4, "Hirshfeld_spin": 0.02}, {"part": "NEtMe", "count": 1, "distances_Å": {"Sc–N": 2.055}, "Hirshfeld_charge_e": -0.4, "Hirshfeld_spin": 0.04}], "angles_degrees": {"Cl–Sc–Cl": [122], "Cl–Sc–N": [116, 122]}, "zero_point_energy_eV": 3.025, "atoms_Å": "Sc 0.000 0.000 0.000; Cl -0.732 1.642 1.615; Cl 2.347 -0.426 -0.412; C -3.405 -0.266 -0.119; C -2.755 -1.199 -1.136; N -1.319 -1.114 -1.115; C -0.729 -2.007 -2.086; H -3.131 0.784 -0.315; H -3.068 -0.501 0.903; H -4.505 -0.348 -0.149; H -3.154 -0.958 -2.151; H -3.094 -2.243 -0.933; H -1.052 -1.780 -3.129; H -0.991 -3.074 -1.900; H 0.373 -1.937 -2.068"}}], "notes_on_the_results": {"doubts": ["ωB97M-V is 0.55 eV from CCSD(T) for e⁻ + ScCl2(NEtMe) → ScCl2 + NEtMe⁺ (rearranged) + 2 e⁻ (and over 0.35 eV for 3 more thresholds), so the main value is unsure.", "In the reference determinant of CCSD(T), ScCl(NEtMe)⁻ is a mixture of spins (⟨S²⟩ is 0.50, against 0.00 for a pure singlet), which makes CCSD(T) less sure.", "In the reference determinant of CCSD(T), ScCl2⁻ is a mixture of spins (⟨S²⟩ is 0.34, against 0.00 for a pure singlet), which makes CCSD(T) less sure."]}, "run_times": ["ωB97X-D3(BJ) relaxations of a neutral species, with its vibrations, and its single points in four functionals and with spin–orbit coupling, and its ions at that structure, its Hartree–Fock orbitals and its dipole in small fields, in PySCF, 2 runs (14 to 15 atoms): 830 to 1,262 s each on 8 vCPUs (AMD EPYC).", "CCSD(T) in a quadruple-zeta basis, in PySCF, 6 runs (15 atoms): 618 to 9,139 s each on 32 vCPUs (AMD EPYC, Intel Xeon).", "search over the ions' shapes, conformers and spins, with the learned potential OrbMol-v2, 4 runs (3 to 15 atoms): 20 to 121 s each on 4 vCPUs (AMD EPYC).", "ωB97X-D3(BJ) relaxations of a cation, with its vibrations, and its single points in four functionals and with spin–orbit coupling, in PySCF, 2 runs (14 to 15 atoms): 498 to 1,066 s each on 8 vCPUs (AMD EPYC).", "ωB97X-D3(BJ) relaxations of an anion, with its vibrations, and its single points in four functionals and with spin–orbit coupling, in PySCF, 2 runs (14 to 15 atoms): 1,415 to 1,622 s each on 8 vCPUs (AMD EPYC, Intel Xeon).", "ωB97X-D3(BJ) relaxations of a cation, with a single point in ωB97M-V, in PySCF (15 atoms): 142 s on 4 vCPUs (AMD EPYC).", "search over shapes, conformers and spins, with the learned potential OrbMol-v2 (14 atoms): 37 s on 4 vCPUs (AMD EPYC).", "CCSD(T) in a quadruple-zeta basis, in PySCF, 6 runs (14 atoms): 455 to 8,296 s each on 16 vCPUs (AMD EPYC, Intel Xeon).", "ωB97X-D3(BJ) relaxations of a neutral species, with its vibrations, and its single points in four functionals and with spin–orbit coupling, and its ions at that structure, its Hartree–Fock orbitals and its dipole in small fields, in PySCF, 4 runs (1 to 14 atoms): 20 to 809 s each on 4 vCPUs (AMD EPYC).", "CCSD(T) in a quadruple-zeta basis, in PySCF, 3 runs (1 atoms): 6 to 10 s each on 4 vCPUs (AMD EPYC).", "ωB97X-D3(BJ) relaxations of a cation, with its vibrations, and its single points in four functionals and with spin–orbit coupling, in PySCF, 3 runs (1 to 12 atoms): 14 to 528 s each on 4 vCPUs (AMD EPYC).", "ωB97X-D3(BJ) relaxations of an anion, with its vibrations, and its single points in four functionals and with spin–orbit coupling, in PySCF, 3 runs (1 to 12 atoms): 13 to 595 s each on 4 vCPUs (AMD EPYC).", "CCSD(T) in a quadruple-zeta basis, in PySCF, 6 runs (3 to 12 atoms): 49 to 526 s each on 8 vCPUs (AMD EPYC)."]}